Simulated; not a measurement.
{"formula": "SbP5O15", "space_group": "P2_1/m", "property": "refractive index and optical absorption", "method": {"name": "r²SCAN+rVV10 by independent particles, moved to HSE06's gap, without excitons, local fields, phonons or spin–orbit coupling", "program": "dft", "known_error": "In our tests on 54 crystals with direct gaps over 1.2 eV, it missed the refractive index measured below the gap by 3% on average, while Abbe numbers were about a quarter too high, and absorption near the edge was often only half the measured."}, "notes": ["Local fields would lower the index and the absorption most for light polarised perpendicular to its layers. In our tests on four layered semiconductors, that index less the one within the layers was 0.2 to 0.6 too high, so a large birefringence may be half the real one, and a small one many times too small or of the wrong sign. If p, d or f levels of Sb form a band edge, spin–orbit coupling mixes them, which can brighten a weak or forbidden transition, though not one that parity forbids, and can shrink the spread between polarisations.", "The onsets share the error of HSE06's gap. In our tests on 31 oxides and halides of Zn, Cd, Ga, In, Ge, Sn or Sb, HSE06's gap was nearly always narrower than the measured one, by 0.55 eV on average.", "The remaining notes are on the crystal's structure and ground state.", "The gap in r²SCAN+rVV10 is typically 20 to 30% too narrow, by our tests."], "caution": "The crystal's structure or ground state is in some doubt; see the notes after the results.", "values": {"refractive_index_at_long_wavelengths": 1.63, "electronic_permittivity": 2.67, "refractive_index_at_589_nm": 1.65, "refractive_index_at_589_nm_by_polarisation": {"at 6° from a": 1.63, "along b": 1.65, "nearly perpendicular to the ab plane": 1.67}, "birefringence_at_long_wavelengths": 0.028, "birefringence_at_589_nm": 0.035, "abbe_number": 44, "onset_of_direct_absorption_at_1_per_μm_eV": 3.81, "onset_above_band_gap_eV": 1.1, "onset_of_direct_absorption_at_10_per_μm_eV": 7.07, "direct_absorption_at_589_nm_per_μm": 0, "efficiency_of_an_ideal_solar_cell_0.5_μm_thick_by_direct_absorption_percent": 0.9}, "structure": {"cell": {"a": 5.253, "b": 13.673, "c": 7.707, "beta": 102.21}, "sites": [["Sb", "2a", 0, 0, 0], ["P", "2e", -0.1876, 0.25, 0.5719], ["P", "4f", 0.1755, 0.582, 0.6611], ["P", "4f", 0.4906, 0.6416, 1.0107], ["O", "2e", -0.0494, 0.25, 0.7579], ["O", "2e", 0.4975, 0.25, 0.9217], ["O", "2e", 0.5297, 0.25, 0.5059], ["O", "4f", -0.0407, 0.5634, 0.7729], ["O", "4f", -0.0543, 0.1614, 0.4703], ["O", "4f", 0.2368, 0.101, -0.0608], ["O", "4f", 0.2974, 0.4962, 0.6049], ["O", "4f", 0.3038, 0.5848, 0.0991], ["O", "4f", 0.3925, 0.6461, 0.8085]], "relaxed_in": "r²SCAN+rVV10", "starting_structure": "a calculated one from the Materials Project"}, "ground_state": {"method": "r²SCAN+rVV10", "program": "dft", "energy_above_hull_meV_per_atom": 96, "magnetic_order": "none"}, "notes_on_the_results": {"notes": ["Every transition is moved up by 1.10 eV, which makes the least direct gap 2.76 eV, as in HSE06. The band gap in HSE06 is 2.71 eV, and without phonons nothing is absorbed between the two.", "The transition across r²SCAN+rVV10's least direct gap, at Γ, is forbidden or nearly so: its Kane energy 2|p|²/m is under 0.01 eV. No transition at that point up to 3.0 eV higher has a mean Kane energy of 1 eV.", "Direct absorption that is under 1 per μm, but can still matter in a thick piece, begins at the least direct gap of 2.76 eV.", "Some polarisation reaches 1 per μm at 3.69 eV, and at 4.15 eV all of them do, a spread of 0.47 eV. The first polarisation lies along b and the last at 25° from a, 90° apart.", "Up to 10 eV, the mean ε₂, smoothed by 0.1 eV, has a peak of 0.35 at 4.3 eV.", "Sunlight (AM1.5G) offers 3.9 mA/cm² above the band gap of 2.71 eV, of which a film 500 nm thick on a mirror, with no reflection at its front, absorbs 0.4. With only the radiative loss of a perfect absorber with that gap, a film's efficiency would be 0.9%.", "The remaining notes are on the crystal's structure and ground state.", "The crystal's relaxation moved far from the starting structure."]}, "run_times": {"this_property": ["HSE06 single point with band energies (42 atoms, 24 k-points, bands at 5 k-points): 47 s on 32 vCPUs (Intel Xeon).", "r²SCAN+rVV10 single point with independent-particle optics (42 atoms, 30 k-points, 249 bands, k·p interpolation between the k-points): 44 s on 16 vCPUs (AMD EPYC).", "r²SCAN+rVV10 single point with independent-particle optics (42 atoms, 30 k-points, 1 k-point for the optics, 58 empty bands): 30 s on 16 vCPUs (AMD EPYC).", "Together these used 45 vCPU-minutes."]}}